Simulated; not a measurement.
{"formula": "Ca2CrAl3", "space_group": "P6_3/mmc", "property": "altermagnetism and spin splitting", "method": {"name": "r²SCAN", "program": "dft", "known_error": "Its classing of a given order agreed with a second analysis for all 137 antiferromagnets in our tests, so it is as sure as the calculated order and structure."}, "notes": ["These values belong to the calculated collinear order, which may well not be the real one, and another order would have others.", "The remaining notes are on the crystal's structure and ground state.", "r²SCAN puts the magnetic metals Cr, Fe and Co too low in energy beside many of their compounds, so one that has been made can seem unstable, most of all where that element is among its competing phases.", "r²SCAN can give a metal moments that are too large, or that the real one lacks, and can choose the wrong order."], "caution": "The crystal's structure or ground state is in some doubt; see the notes after the results.", "values": {"is_altermagnet": false, "largest_spin_moment_within_a_sphere_μB": 3.63, "best_other_order_less_best_altermagnet_meV_per_magnetic_atom": -66}, "structure": {"cell": {"a": 5.701, "c": 9.128}, "sites": [["Ca", "4f", "1/3", "2/3", 0.0605], ["Cr", "2a", 0, 0, 0], ["Al", "6h", 0.8357, 0.6714, 0.25]], "relaxed_in": "r²SCAN", "starting_structure": "a calculated one from the Alexandria database"}, "ground_state": {"method": "r²SCAN", "program": "dft", "energy_above_hull_meV_per_atom": 15, "magnetic_order": "antiferromagnetic"}, "notes_on_the_results": {"notes": ["In the calculated order, spins are opposed in all of the Cr–Cr pairs at 4.56 Å and in 2/3 at 5.70 Å. The real crystal's pattern can be another.", "It isn't an altermagnet, since a translation takes one spin's atoms to the other's, which makes the two spins' bands the same at every k-point. Of the orders that were searched, the best altermagnet lies 66 meV per Cr higher. That compares the best order of each sort on the structure and k-points of the search's rougher runs, and so leaves out what each gains by relaxing.", "The remaining notes are on the crystal's structure and ground state.", "A non-collinear magnetic order, of which none was calculated, is likely to be lower.", "In its magnetic order, a distortion strains the crystal by up to 0.6%, which is averaged out in the structure that is given."]}}